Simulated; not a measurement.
{"formula": "LiBa4Mo2N7", "space_group": "P2/c", "property": "relaxed structure and formation energy", "method": {"name": "r²SCAN", "program": "dft", "known_error": "On compounds other than oxides and halides in our tests, it missed measured formation enthalpies by 0.06 eV per atom and volumes by 1.6% on average. Its competing phases and elements may have used any of our builds. Put on one zero, their energies agreed within 0.13 meV per atom in nine of ten, but about one magnetic run in fifty ended in another state."}, "notes": ["A learned potential took the relaxation's first steps, and DFT finished it. No distortion of lower symmetry was looked for, except any that an order of spins or orbitals brings, so the crystal may be unstable against one.", "The hull is built from a list of measured and predicted phases of these elements, in the same method. Most of those were relaxed by a learned potential and then loosely by DFT, which in a few left the potential's cell as it was.", "In our tests the cohesive energies of 22 transition metals missed by 0.4 eV per atom on average, and a compound carries its elements' errors in proportion.", "A label such as Ba1 counts that element's sites, in the structure's order.", "The formation energy is relative to bcc Li, bcc Ba, bcc Mo and N₂ molecules.", "Our list of phases has no other structure of this formula, so none was compared.", "The gap in r²SCAN is typically 20 to 30% too narrow, by our tests."], "structure": {"cell": {"a": 10.401, "b": 6.456, "c": 17.253, "beta": 117.31}, "sites": [["Li", "4g", 0.1352, 0.0367, 0.2604], ["Ba", "2e", 0, 0.5112, 0.25], ["Ba", "2f", 0.5, 0.8089, 0.25], ["Ba", "4g", 0.1972, 0.3511, 0.1208], ["Ba", "4g", 0.2408, 0.2202, 0.4843], ["Ba", "4g", 0.3465, 0.2717, 0.9251], ["Mo", "4g", 0.019, 0.1695, 0.5985], ["Mo", "4g", 0.4526, 0.2726, 0.3461], ["N", "2a", 0, 0, 0], ["N", "2f", 0.5, 0.2582, 0.25], ["N", "4g", 0.0682, 0.0268, 0.8473], ["N", "4g", 0.0743, 0.4217, 0.934], ["N", "4g", 0.2079, 0.2185, 0.6758], ["N", "4g", 0.2565, 0.3145, 0.307], ["N", "4g", 0.444, 0.4878, 0.0831], ["N", "4g", 0.4807, 0.0333, 0.0908]], "relaxed_in": "r²SCAN", "before_relaxation": {"source": "a measured one from the Crystallography Open Database", "space_group": "P2/c", "cell": {"a": 10.399, "b": 6.422, "c": 17.242, "beta": 117.3}, "sites": [["Li", "4g", 0.138, 0.039, 0.263], ["Ba", "2e", 0, 0.5102, 0.25], ["Ba", "2f", 0.5, 0.804, 0.25], ["Ba", "4g", 0.1968, 0.3446, 0.1207], ["Ba", "4g", 0.2409, 0.2191, 0.4853], ["Ba", "4g", 0.3453, 0.2734, 0.9241], ["Mo", "4g", 0.0203, 0.1686, 0.5991], ["Mo", "4g", 0.4539, 0.2729, 0.3467], ["N", "2a", 0, 0, 0], ["N", "2f", 0.5, 0.256, 0.25], ["N", "4g", 0.0686, 0.024, 0.8486], ["N", "4g", 0.0735, 0.421, 0.9325], ["N", "4g", 0.207, 0.217, 0.675], ["N", "4g", 0.2611, 0.317, 0.3101], ["N", "4g", 0.4416, 0.489, 0.0822], ["N", "4g", 0.4799, 0.029, 0.0899]]}}, "values": {"formation_energy_eV_per_atom": -1.036, "energy_above_hull_meV_per_atom": 0, "cohesive_energy_eV_per_atom": 4.93, "band_gap_eV": 2.19, "gap_is_direct": false, "least_direct_gap_eV": 2.24, "density_g_per_cm3": 5.46, "volume_Å3_per_atom": 18.38, "magnetic_order": "none", "dimensions_of_bonding": 3, "is_polar": false, "nearest_neighbours_Å": {"Mo–N": 1.82, "Li–N": 1.96, "Ba–N": 2.7}, "neighbours": {"Li": "4 N (3 at 1.96 to 2.13 and 1 at 2.54 Å) [LiN₄, with angles of 79 to 132°]", "Ba1": "8 N (4 at 2.70 to 2.93 and 4 at 3.34 to 3.45 Å), 2 Li at 3.34 Å and 2 Mo at 3.41 Å [2 more N at 3.78 Å]", "Ba2": "8 N at 2.71 to 3.56 Å and 2 Mo at 3.56 Å [distorted BaN₈ hexagonal bipyramid]", "Ba3": "7 N at 2.91 to 3.13 Å", "Ba4": "7 N at 2.73 to 3.47 Å and 1 Mo at 3.48 Å [1 more N at 3.87 Å]", "Ba5": "7 N at 2.73 to 3.23 Å", "Mo1 and Mo2": "4 N at 1.82 to 1.95 Å [MoN₄ tetrahedron, angles 107 to 114°]", "N1": "2 Mo at 1.95 Å (180° apart) and 4 Ba (2 at 3.00 and 2 at 3.13 Å)", "N2": "2 Mo at 1.94 Å (174° apart) and 4 Ba (1 at 2.90, 2 at 2.97 and 1 at 3.56 Å)", "N3": "1 Mo at 1.82 Å, 2 Li at 1.96 and 2.12 Å and 3 Ba (1 at 2.73, 1 at 3.02 and 1 at 3.34 Å)", "N4 and N7": "1 Mo at 1.84 to 1.85 Å and 5 Ba at 2.73 to 3.37 Å", "N5": "1 Mo at 1.83 Å, 1 Li at 2.54 Å and 4 Ba (2 at 2.71 to 2.92 and 2 at 3.45 to 3.47 Å)", "N6": "1 Mo at 1.85 Å, 1 Li at 2.13 Å and 4 Ba at 2.70 to 3.23 Å", "N8": "1 Mo at 1.83 Å and 4 Ba at 2.76 to 3.03 Å"}, "shortest_distances_of_other_pairs_Å": {"Li–Li": 2.67, "Li–Mo": 2.82, "Ba–Ba": 3.66, "Mo–Mo": 3.87}, "lowest_mixture_of_other_formulas": [{"formula": "Ba3MoN4", "space_group": "Pbca", "share_of_atoms": 0.762, "formation_energy_eV_per_atom": -1.083, "structure_is_from": "the Materials Project"}, {"formula": "LiMo2N3", "space_group": "P6_3/mcm", "share_of_atoms": 0.117, "formation_energy_eV_per_atom": -0.772, "structure_is_from": "our own calculations"}, {"formula": "Li6MoN4", "space_group": "P4_2/nmc", "share_of_atoms": 0.095, "formation_energy_eV_per_atom": -0.863, "structure_is_from": "the Materials Project"}, {"formula": "N2", "space_group": "Pa-3", "share_of_atoms": 0.026, "formation_energy_eV_per_atom": -0.016, "structure_is_from": "the Materials Project"}], "energy_above_that_mixture_meV_per_atom": -37}, "measured": ["Measured at an unlisted temperature: a = 10.399 Å, b = 6.422 Å, c = 17.242 Å and β = 117.30° (Zeitschrift für Naturforschung B 49, 5, 1994; COD 7222985). The relaxed volume is 0.6% larger. In the measured cell, the relaxed fractional coordinates put every atom within 0.06 Å of its measured place.", "Measured: volume 18.27 Å³/atom (diffraction)."], "notes_on_the_results": {"notes": ["Through its 4 N, Li shares a face with 1 Ba, edges with 1 Li, 1 Ba and 1 Mo, and corners with 9 Ba and 2 Mo. Through its 7 to 8 N, each Ba shares faces with 0 to 2 Li, 2 to 4 Ba and 0 to 2 Mo, edges with 0 to 1 Li, 2 to 6 Ba and 0 to 4 Mo, and corners with 2 to 3 Li, 5 to 10 Ba and 1 to 4 Mo. Through its 4 N, Mo1 shares a face with 1 Ba, edges with 1 Li and 5 Ba, and corners with 1 Li, 3 Ba and 1 Mo (Mo–N–Mo 180°). Through its 4 N, Mo2 shares edges with 6 Ba, and corners with 1 Li, 5 Ba and 1 Mo (Mo–N–Mo 174°).", "The relaxed crystal is itself among the listed phases, one from the Materials Project, and the Materials Project or the COD lists a sample in its space group.", "No moments survive from a start with parallel spins.", "The band gap is indirect, from Γ to the zone-boundary point k = (0, 0.5, 0). The least direct gap lies at the zone-boundary point k = (0, 0.5, 0). Here k is in the reciprocal axes of the conventional cell."]}, "run_times": {"relaxation_and_ground_state": ["The learned potential PET-MAD, first guess at the structure, which DFT may not use (56 atoms): 27 s on 4 vCPUs (Intel Xeon).", "r²SCAN single point, 2 runs (56 atoms): 15 s (12 k-points, spin-polarised) and 24 s (36 k-points) on 16 vCPUs (AMD EPYC).", "r²SCAN relaxation (56 atoms, 12 k-points, 8 steps): 50 s on 4 vCPUs (Intel Xeon 6975P-C).", "r²SCAN single point with band energies, 2 runs (56 atoms, 12 k-points): 75 s (bands at 10 k-points) and 76 s (bands at 33 k-points) on 4 vCPUs (Intel Xeon).", "r²SCAN single point with band energies (56 atoms, 12 k-points, bands at 31 k-points): 4 s on one H100 GPU.", "r²SCAN single point with band energies (56 atoms, 12 k-points, bands at 20 k-points): 17 s on 16 vCPUs (AMD EPYC).", "Together these used 30 vCPU-minutes and 4 s of an H100."]}}